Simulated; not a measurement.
{"formula": "BaLa2Ti3O10", "space_group": "Cmcm", "property": "infrared spectrum", "method": {"name": "r²SCAN, from the harmonic vibrations at Γ and the Born charges", "program": "dft", "known_error": "In our tests of r²SCAN on 200 measured infrared and Raman lines of 41 crystals, half of the frequencies were within 1.6% and nine in ten within 7%, soft ones worst, but no intensity was compared with a measurement."}, "notes": ["By symmetry, the optical modes are 14Ag + 10B1g + 4B2g + 14B3g, seen in Raman spectra alone; 17B1u + 17B2u + 11B3u, seen in infrared spectra alone; and 6Au, seen in neither.", "Only a few kinds of bond are examined in naming a mode's motion, so it may also stretch others.", "The lines are at their harmonic, transverse frequencies. Stability away from Γ wasn't calculated. Intensities are areas, averaged over directions and for a mole of the formula as it's written. A relative one has the largest as 100, and is null where symmetry forbids the line. Brackets give the direction of the field that is absorbed. Only the main shares of the kinetic energy are given.", "The remaining notes are on the crystal's structure and ground state.", "The gap in r²SCAN is typically 20 to 30% too narrow, by our tests."], "caution": "Some of these results are doubtful; see the notes after them.", "structure": {"cell": {"a": 3.914, "b": 28.37, "c": 7.679}, "sites": [["Ba", "4c", 0, 0.2589, 0.25], ["La", "4c", 0, 0.4266, 0.25], ["La", "4c", 0, 0.579, 0.25], ["Ti", "4a", 0, 0, 0], ["Ti", "8f", 0, 0.1473, 0.5039], ["O", "4b", 0, 0.5, 0], ["O", "4c", 0, 0.1456, 0.25], ["O", "4c", 0, 0.875, 0.25], ["O", "4c", 0, 0.9865, 0.25], ["O", "8f", 0, 0.0669, 0.0424], ["O", "8f", 0, 0.2081, 0.5433], ["O", "8f", 0, 0.367, 0.0064]], "relaxed_in": "r²SCAN", "starting_structure": "a calculated one from the Materials Project"}, "values": {"infrared_active_lines": 45, "strongest_line_cm-1": 126, "its_intensity_km_per_mol": 2457, "total_intensity_km_per_mol": 24113, "highest_polar_longitudinal_frequency_cm-1": 880, "lines": [{"frequency_cm-1": 63, "symmetry": "Ag", "relative_intensity": null, "raman_active": true, "kinetic_energy": "Ba 89%"}, {"frequency_cm-1": 64, "symmetry": "B3g", "relative_intensity": null, "raman_active": true, "kinetic_energy": "La 81%"}, {"frequency_cm-1": 66, "symmetry": "B1g", "relative_intensity": null, "raman_active": true, "kinetic_energy": "La 39%, Ba 32%, Ti 18%"}, {"frequency_cm-1": 68, "symmetry": "B1u (∥ c)", "relative_intensity": 43, "raman_active": false, "kinetic_energy": "La 50%, Ba 23%, O 22%"}, {"frequency_cm-1": 72, "symmetry": "B3u (∥ a)", "relative_intensity": 2, "raman_active": false, "kinetic_energy": "Ba 61%, La 24%"}, {"frequency_cm-1": 80, "symmetry": "B2u (∥ b)", "relative_intensity": 15, "raman_active": false, "kinetic_energy": "Ba 63%, O 16%, La 16%"}, {"frequency_cm-1": 87, "symmetry": "B1u (∥ c)", "relative_intensity": 34, "raman_active": false, "kinetic_energy": "Ba 44%, O 38%"}, {"frequency_cm-1": 88, "symmetry": "B2u (∥ b)", "relative_intensity": 0, "raman_active": false, "kinetic_energy": "La 84%"}, {"frequency_cm-1": 93, "symmetry": "B1g", "relative_intensity": null, "raman_active": true, "kinetic_energy": "Ba 53%, La 42%"}, {"frequency_cm-1": 94, "symmetry": "B3u (∥ a)", "relative_intensity": 5, "raman_active": false, "kinetic_energy": "La 86%"}, {"frequency_cm-1": 95, "symmetry": "Ag", "relative_intensity": null, "raman_active": true, "kinetic_energy": "La 89%"}, {"frequency_cm-1": 102, "symmetry": "B1g", "relative_intensity": null, "raman_active": true, "kinetic_energy": "La 92%"}, {"frequency_cm-1": 109, "symmetry": "B1u (∥ c)", "relative_intensity": 9, "raman_active": false, "kinetic_energy": "La 57%, O 36%"}, {"frequency_cm-1": 116, "symmetry": "B3g", "relative_intensity": null, "raman_active": true, "kinetic_energy": "Ba 52%, La 23%, Ti 17%"}, {"frequency_cm-1": 119, "symmetry": "Ag", "relative_intensity": null, "raman_active": true, "kinetic_energy": "La 63%, O 20%, Ti 17%"}, {"frequency_cm-1": 126, "symmetry": "B3u (∥ a)", "relative_intensity": 100, "raman_active": false, "kinetic_energy": "Ti 63%, O 26%", "motion": "stretches Ti–O"}, {"frequency_cm-1": 128, "symmetry": "Au", "relative_intensity": null, "raman_active": false, "kinetic_energy": "Ti 100%"}, {"frequency_cm-1": 148, "symmetry": "B3g", "relative_intensity": null, "raman_active": true, "kinetic_energy": "Ba 35%, La 25%, O 20%"}, {"frequency_cm-1": 151, "symmetry": "B1u (∥ c)", "relative_intensity": 29, "raman_active": false, "kinetic_energy": "Ti 75%, O 15%"}, {"frequency_cm-1": 152, "symmetry": "Au", "relative_intensity": null, "raman_active": false, "kinetic_energy": "Ti 85%"}, {"frequency_cm-1": 158, "symmetry": "B3u (∥ a)", "relative_intensity": 42, "raman_active": false, "kinetic_energy": "O 40%, La 34%, Ti 26%"}, {"frequency_cm-1": 159, "symmetry": "B2g", "relative_intensity": null, "raman_active": true, "kinetic_energy": "Ti 93%"}, {"frequency_cm-1": 159, "symmetry": "B1g", "relative_intensity": null, "raman_active": true, "kinetic_energy": "Ti 56%, La 23%, O 15%"}, {"frequency_cm-1": 169, "symmetry": "B3u (∥ a)", "relative_intensity": 85, "raman_active": false, "kinetic_energy": "Ti 60%, O 31%"}, {"frequency_cm-1": 170, "symmetry": "B3g", "relative_intensity": null, "raman_active": true, "kinetic_energy": "Ti 44%, La 35%"}, {"frequency_cm-1": 179, "symmetry": "B1u (∥ c)", "relative_intensity": 0, "raman_active": false, "kinetic_energy": "Ti 43%, O 42%"}, {"frequency_cm-1": 186, "symmetry": "B2u (∥ b)", "relative_intensity": 12, "raman_active": false, "kinetic_energy": "La 45%, O 33%, Ti 21%"}, {"frequency_cm-1": 188, "symmetry": "B1u (∥ c)", "relative_intensity": 70, "raman_active": false, "kinetic_energy": "Ti 53%, O 38%"}, {"frequency_cm-1": 198, "symmetry": "Ag", "relative_intensity": null, "raman_active": true, "kinetic_energy": "O 85%"}, {"frequency_cm-1": 207, "symmetry": "B1u (∥ c)", "relative_intensity": 0, "raman_active": false, "kinetic_energy": "Ti 51%, O 42%"}, {"frequency_cm-1": 208, "symmetry": "B2u (∥ b)", "relative_intensity": 2, "raman_active": false, "kinetic_energy": "O 69%, Ti 27%"}, {"frequency_cm-1": 217, "symmetry": "B2u (∥ b)", "relative_intensity": 0, "raman_active": false, "kinetic_energy": "O 65%, Ti 32%"}, {"frequency_cm-1": 224, "symmetry": "Ag", "relative_intensity": null, "raman_active": true, "kinetic_energy": "Ti 42%, O 34%, La 25%"}, {"frequency_cm-1": 224, "symmetry": "B1u (∥ c)", "relative_intensity": 33, "raman_active": false, "kinetic_energy": "O 84%"}, {"frequency_cm-1": 227, "symmetry": "B1g", "relative_intensity": null, "raman_active": true, "kinetic_energy": "O 80%, Ti 18%", "motion": "stretches Ti–O"}, {"frequency_cm-1": 230, "symmetry": "B3g", "relative_intensity": null, "raman_active": true, "kinetic_energy": "O 39%, Ti 34%, La 26%"}, {"frequency_cm-1": 231, "symmetry": "B3u (∥ a)", "relative_intensity": 44, "raman_active": false, "kinetic_energy": "O 88%", "motion": "stretches Ti–O"}, {"frequency_cm-1": 232, "symmetry": "B2u (∥ b)", "relative_intensity": 4, "raman_active": false, "kinetic_energy": "O 85%"}, {"frequency_cm-1": 235, "symmetry": "Au", "relative_intensity": null, "raman_active": false, "kinetic_energy": "O 93%"}, {"frequency_cm-1": 257, "symmetry": "B3g", "relative_intensity": null, "raman_active": true, "kinetic_energy": "O 72%, Ti 22%", "motion": "stretches Ti–O"}, {"frequency_cm-1": 262, "symmetry": "Ag", "relative_intensity": null, "raman_active": true, "kinetic_energy": "O 90%"}, {"frequency_cm-1": 264, "symmetry": "B3u (∥ a)", "relative_intensity": 6, "raman_active": false, "kinetic_energy": "O 95%"}, {"frequency_cm-1": 277, "symmetry": "B1u (∥ c)", "relative_intensity": 63, "raman_active": false, "kinetic_energy": "O 89%"}, {"frequency_cm-1": 281, "symmetry": "Au", "relative_intensity": null, "raman_active": false, "kinetic_energy": "O 92%"}, {"frequency_cm-1": 287, "symmetry": "B2u (∥ b)", "relative_intensity": 0, "raman_active": false, "kinetic_energy": "O 90%"}, {"frequency_cm-1": 288, "symmetry": "B1g", "relative_intensity": null, "raman_active": true, "kinetic_energy": "O 92%"}, {"frequency_cm-1": 292, "symmetry": "B3u (∥ a)", "relative_intensity": 22, "raman_active": false, "kinetic_energy": "O 89%"}, {"frequency_cm-1": 294, "symmetry": "B2g", "relative_intensity": null, "raman_active": true, "kinetic_energy": "O 93%"}, {"frequency_cm-1": 295, "symmetry": "B3g", "relative_intensity": null, "raman_active": true, "kinetic_energy": "O 97%"}, {"frequency_cm-1": 298, "symmetry": "B1u (∥ c)", "relative_intensity": 29, "raman_active": false, "kinetic_energy": "O 89%"}, {"frequency_cm-1": 299, "symmetry": "Ag", "relative_intensity": null, "raman_active": true, "kinetic_energy": "O 75%, Ti 23%"}, {"frequency_cm-1": 302, "symmetry": "B2u (∥ b)", "relative_intensity": 0, "raman_active": false, "kinetic_energy": "O 56%, Ti 42%"}, {"frequency_cm-1": 308, "symmetry": "B3g", "relative_intensity": null, "raman_active": true, "kinetic_energy": "O 93%"}, {"frequency_cm-1": 321, "symmetry": "B1g", "relative_intensity": null, "raman_active": true, "kinetic_energy": "O 98%"}, {"frequency_cm-1": 328, "symmetry": "B2g", "relative_intensity": null, "raman_active": true, "kinetic_energy": "O 100%"}, {"frequency_cm-1": 330, "symmetry": "Ag", "relative_intensity": null, "raman_active": true, "kinetic_energy": "O 84%, Ti 16%"}, {"frequency_cm-1": 330, "symmetry": "B1g", "relative_intensity": null, "raman_active": true, "kinetic_energy": "O 99%"}, {"frequency_cm-1": 330, "symmetry": "B2u (∥ b)", "relative_intensity": 0, "raman_active": false, "kinetic_energy": "O 88%"}, {"frequency_cm-1": 337, "symmetry": "B1u (∥ c)", "relative_intensity": 0, "raman_active": false, "kinetic_energy": "O 72%, Ti 25%"}, {"frequency_cm-1": 340, "symmetry": "B2u (∥ b)", "relative_intensity": 0, "raman_active": false, "kinetic_energy": "O 95%"}, {"frequency_cm-1": 360, "symmetry": "Ag", "relative_intensity": null, "raman_active": true, "kinetic_energy": "O 98%"}, {"frequency_cm-1": 367, "symmetry": "B3u (∥ a)", "relative_intensity": 10, "raman_active": false, "kinetic_energy": "O 99%"}, {"frequency_cm-1": 370, "symmetry": "B3g", "relative_intensity": null, "raman_active": true, "kinetic_energy": "O 83%, Ti 15%"}, {"frequency_cm-1": 374, "symmetry": "B1g", "relative_intensity": null, "raman_active": true, "kinetic_energy": "O 99%"}, {"frequency_cm-1": 392, "symmetry": "B2u (∥ b)", "relative_intensity": 41, "raman_active": false, "kinetic_energy": "O 73%, Ti 25%"}, {"frequency_cm-1": 399, "symmetry": "B1u (∥ c)", "relative_intensity": 3, "raman_active": false, "kinetic_energy": "O 59%, Ti 35%"}, {"frequency_cm-1": 445, "symmetry": "B2u (∥ b)", "relative_intensity": 54, "raman_active": false, "kinetic_energy": "O 61%, Ti 38%"}, {"frequency_cm-1": 459, "symmetry": "Au", "relative_intensity": null, "raman_active": false, "kinetic_energy": "O 100%", "motion": "stretches Ti–O"}, {"frequency_cm-1": 461, "symmetry": "Ag", "relative_intensity": null, "raman_active": true, "kinetic_energy": "O 80%, Ti 19%"}, {"frequency_cm-1": 471, "symmetry": "B2u (∥ b)", "relative_intensity": 12, "raman_active": false, "kinetic_energy": "O 67%, Ti 31%"}, {"frequency_cm-1": 473, "symmetry": "B2g", "relative_intensity": null, "raman_active": true, "kinetic_energy": "O 100%", "motion": "stretches Ti–O"}, {"frequency_cm-1": 494, "symmetry": "B2u (∥ b)", "relative_intensity": 2, "raman_active": false, "kinetic_energy": "O 63%, Ti 35%"}, {"frequency_cm-1": 496, "symmetry": "B1u (∥ c)", "relative_intensity": 0, "raman_active": false, "kinetic_energy": "O 87%", "motion": "stretches Ti–O"}, {"frequency_cm-1": 506, "symmetry": "Ag", "relative_intensity": null, "raman_active": true, "kinetic_energy": "O 82%"}, {"frequency_cm-1": 512, "symmetry": "B3u (∥ a)", "relative_intensity": 7, "raman_active": false, "kinetic_energy": "O 100%", "motion": "stretches Ti–O"}, {"frequency_cm-1": 513, "symmetry": "B1u (∥ c)", "relative_intensity": 12, "raman_active": false, "kinetic_energy": "O 97%", "motion": "stretches Ti–O"}, {"frequency_cm-1": 513, "symmetry": "B3g", "relative_intensity": null, "raman_active": true, "kinetic_energy": "O 100%", "motion": "stretches Ti–O"}, {"frequency_cm-1": 517, "symmetry": "B1g", "relative_intensity": null, "raman_active": true, "kinetic_energy": "O 100%", "motion": "stretches Ti–O"}, {"frequency_cm-1": 523, "symmetry": "Au", "relative_intensity": null, "raman_active": false, "kinetic_energy": "O 100%", "motion": "stretches Ti–O"}, {"frequency_cm-1": 524, "symmetry": "B3g", "relative_intensity": null, "raman_active": true, "kinetic_energy": "O 99%", "motion": "stretches Ti–O"}, {"frequency_cm-1": 525, "symmetry": "Ag", "relative_intensity": null, "raman_active": true, "kinetic_energy": "O 70%, Ti 29%"}, {"frequency_cm-1": 545, "symmetry": "B1u (∥ c)", "relative_intensity": 34, "raman_active": false, "kinetic_energy": "O 99%", "motion": "stretches Ti–O"}, {"frequency_cm-1": 549, "symmetry": "B3u (∥ a)", "relative_intensity": 29, "raman_active": false, "kinetic_energy": "O 100%", "motion": "stretches Ti–O"}, {"frequency_cm-1": 552, "symmetry": "B2u (∥ b)", "relative_intensity": 0, "raman_active": false, "kinetic_energy": "O 58%, Ti 42%"}, {"frequency_cm-1": 585, "symmetry": "B2u (∥ b)", "relative_intensity": 85, "raman_active": false, "kinetic_energy": "O 80%, Ti 20%", "motion": "stretches Ti–O"}, {"frequency_cm-1": 644, "symmetry": "B1u (∥ c)", "relative_intensity": 9, "raman_active": false, "kinetic_energy": "O 81%, Ti 19%", "motion": "stretches Ti–O"}, {"frequency_cm-1": 656, "symmetry": "Ag", "relative_intensity": null, "raman_active": true, "kinetic_energy": "O 97%", "motion": "stretches Ti–O"}, {"frequency_cm-1": 670, "symmetry": "B3g", "relative_intensity": null, "raman_active": true, "kinetic_energy": "O 86%", "motion": "stretches Ti–O"}, {"frequency_cm-1": 757, "symmetry": "B3g", "relative_intensity": null, "raman_active": true, "kinetic_energy": "O 99%", "motion": "stretches Ti–O"}, {"frequency_cm-1": 784, "symmetry": "B1u (∥ c)", "relative_intensity": 0, "raman_active": false, "kinetic_energy": "O 87%", "motion": "stretches Ti–O"}, {"frequency_cm-1": 793, "symmetry": "B3g", "relative_intensity": null, "raman_active": true, "kinetic_energy": "O 85%, Ti 15%", "motion": "stretches Ti–O"}, {"frequency_cm-1": 827, "symmetry": "B2u (∥ b)", "relative_intensity": 34, "raman_active": false, "kinetic_energy": "O 75%, Ti 24%", "motion": "stretches Ti–O"}, {"frequency_cm-1": 879, "symmetry": "Ag", "relative_intensity": null, "raman_active": true, "kinetic_energy": "O 74%, Ti 26%", "motion": "stretches Ti–O"}]}, "ground_state": {"method": "r²SCAN", "program": "dft", "energy_above_hull_meV_per_atom": 0, "magnetic_order": "none"}, "notes_on_the_results": {"notes": ["The second strongest line, at 585 cm⁻¹, is 85% as strong as the strongest, so a small error could make them change places.", "The Born charges, as means over directions and each element's atoms, are 2.99 for Ba, 4.09 for La, 5.65 for Ti and −2.81 for O. A line's dipole needn't follow from the mean Born charges, since their principal values run from −5.35 to −1.47 for O."]}, "run_times": {"this_property": ["r²SCAN DFPT Γ-point phonons, permittivity and Born charges with their ground state (32 atoms, 60 k-points, further k-points of its own for the field's response): 3.6 min on 16 vCPUs (AMD EPYC)."]}}